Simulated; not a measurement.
{"formula": "ZnTe", "space_group": "F-43m", "property": "a dopant's or impurity's charge states, levels and formation energy", "of": {"defect": "Cd on Zn's site"}, "series": ["Guests on Zn's site in ZnTe (F-43m)", "Cd on Zn's site in different crystals"], "results": {"r²SCAN+rVV10": {"method": {"name": "r²SCAN+rVV10 supercell at one k-point, searched from several starting structures in PBEsol, corrected for its size, and set against HSE06's band edges, with the energies of the states that are stable or nearly so from a larger supercell of 128 atoms", "program": "VASP 6.6.1 for the supercells and the alignment of the band edges, and our DFT code for the host's permittivities, gap in HSE06 and competing phases, with our own scripts for the search, the relaxations and the size correction", "known_error": "As it's run here, against 16 measured levels of s and p elements on a site (12 in Si or Ge), this method was 0.09 eV off on average, or 7% of the gap (34% at worst), where guessing mid-gap is 31% off. That passed our mark. It gave no value for 2 more. The tests of the method as it's run here weren't blind: the calculation, and our rules for which values count, were refined after results on those cases had been seen, though nothing was fitted to them. Formation energies were checked only for 8 interstitial 3d metals in Si, and were 0.43 eV (16%) from measured ones on average, and mostly too low.", "formation_energies": "They are VASP's, all lowered by 0.01 eV, which is our DFT code's difference from it on single points at a charge of 0, each with its own elements. That is because VASP's PAW files here are lighter."}, "values": {"host_band_gap_in_HSE06_eV": 2.32, "stable_charges": [0], "transition_levels": [], "formation_energy_with_fermi_level_at_valence_band_top_eV": {"0": 0.11}, "formation_energy_with_fermi_level_in_mid_gap_eV": 0.11, "growth_for_these_energies": {"favours_the_defect": "most", "chemical_potentials_from_elements_at_0_K_eV": {"Cd": -1.03, "Zn": -1.07}, "in_equilibrium_with": ["solid CdTe from the Materials Project"]}}, "bader_charges": {"method": "Bader's partition of r²SCAN+rVV10's density in our DFT code, on VASP's structures and spins, in units of e. They are usually much smaller than formal charges.", "by_the_cell's_charge": {"0": {"guest": 0.56, "atom_that_it_replaces": 0.6, "nearest_neighbours": [{"element": "Te", "count": 4, "mean_charge": -0.6, "in_the_perfect_crystal": -0.6}]}}}, "second_code": {"method": "Our DFT code repeated the stable states in r²SCAN+rVV10 as single points on VASP's structures and spins, with its own PAW files and its own energies of the elements. It then searched each for a lower electronic state, with the spin free and the atoms held. The structures, the band edges, any change in a larger supercell and any hydrogen-like estimate are taken from the first calculation, so those aren't checked.", "formation_energy_from_the_elements_in_mid_gap": {"VASP_eV": 0.15, "dft_eV": 0.14, "difference_as_percent": -5.9}, "search_by_charge": {"0": "It found no state more than 0.05 eV lower."}}}, "HSE06": {"method": {"name": "HSE06 supercell at one k-point, with the atoms relaxed from where r²SCAN+rVV10 left them after a search in PBEsol, and corrected for its size, with r²SCAN+rVV10's changes of energy in a larger supercell of 128 atoms", "program": "Our DFT code, after the semilocal runs in VASP 6.6.1, with our own scripts for the search, the relaxations and the size correction", "known_error": "As it's run here, against 18 measured levels of s and p elements on a site (13 in Si or Ge), this method was 0.08 eV off on average, or 9% of the gap (36% at worst), and mostly too high, where guessing mid-gap is 32% off. That passed our mark. The tests of the method as it's run here weren't blind: the calculation, and our rules for which values count, were refined after results on those cases had been seen, though nothing was fitted to them."}, "values": {"host_band_gap_eV": 2.32, "stable_charges": [0], "transition_levels": []}}, "DD-RSH-CAM": {"method": {"name": "DD-RSH-CAM supercell at one k-point, with the atoms relaxed from where r²SCAN+rVV10 left them after a search in PBEsol, and corrected for its size, with r²SCAN+rVV10's changes of energy in a larger supercell of 128 atoms", "program": "Our DFT code, after the semilocal runs in VASP 6.6.1, with our own scripts for the search, the relaxations and the size correction", "known_error": "As it's run here, against 16 measured levels of s and p elements on a site (13 in Si or Ge), this method was 0.10 eV off on average, or 10% of the gap (42% at worst), and mostly too high, where guessing mid-gap is 31% off. That passed our mark. It gave no value for 2 more. The tests of the method as it's run here weren't blind: the calculation, and our rules for which values count, were refined after results on those cases had been seen, though nothing was fitted to them."}, "values": {"host_band_gap_eV": 2.81, "stable_charges": [0], "transition_levels": []}}}, "agreement": "The functionals r²SCAN+rVV10, HSE06 and DD-RSH-CAM agree that this defect stays neutral, with no donor or acceptor level. These results aren't independent: the hybrids start from r²SCAN+rVV10's structures and spins, or from each other's, and try no other charge, and r²SCAN+rVV10 takes HSE06's band edges.", "formation_energy_from_the_elements_in_mid_gap": {"about": "The guest comes from its element at 0 K, and any atom that it replaces returns to its own, so no compound limits their chemical potentials. The Fermi level is in the middle of HSE06's gap, and each method has its own lowest charge there. The elements have r²SCAN's structures and magnetic orders in each method, but for weak moments and moves worth under 0.05 eV, and any change that r²SCAN found in a larger supercell is added in each. Unless it's noted otherwise, the r²SCAN and rev-vdW-DF2 values are VASP's, shifted by our DFT code's difference from it on single points in r²SCAN. The HSE06 value comes from the same code and supercells as its levels, with no dispersion forces. The rev-vdW-DF2 value comes from single points in VASP on r²SCAN's structures and spins, at each charge within 0.5 eV of the lowest in r²SCAN. HSE06's and rev-vdW-DF2's formation energies haven't been checked against measurements.", "r²SCAN+rVV10": {"program": "VASP, shifted towards our DFT code", "charge": 0, "energy_eV": 0.14}, "HSE06": {"program": "our DFT code", "charge": 0, "energy_eV": 0.28, "by_charge_with_fermi_level_at_valence_band_top_eV": {"0": 0.28}}, "rev-vdW-DF2": {"program": "VASP, shifted towards our DFT code", "charge": 0, "energy_eV": 0.26}, "agreement": {"on_the_sign": "they agree", "spread_eV": 0.14, "spread_as_percent_of_the_mean_size": 62}}, "explaining_quantities": {"about": "These are for the first supercell, and the charges that came out stable, except those whose energy is only an estimate. Each functional relaxes from the last one's structure, and stops once it's predicted to gain under 8 meV more (16 in r²SCAN, after its first step), so distances may be a few hundredths of an Å off its own minimum, or still the last one's. One k-point can split bonds that should be equal, by as much as 6% for a soft centre in a narrow gap, and so a splitting of that size doesn't show a real distortion. A guest's move off its site may be false too. Orbitals are Kohn–Sham ones at the supercell's one k-point, which misses the band edges, and count from that functional's own valence-band top with no correction for the cell's charge, so they aren't transition levels. The nearest atoms needn't all be bonded.", "host_band_edges_on_r²SCAN+rVV10's_structure_with_the_mean_potentials_aligned": {"r²SCAN+rVV10": {"valence_band_top_eV": 0.0, "conduction_band_bottom_eV": 1.84}, "HSE06": {"valence_band_top_eV": -0.28, "conduction_band_bottom_eV": 2.05}}, "host_static_permittivity_in_r²SCAN_principal_values": [10.3, 10.3, 10.3], "r²SCAN+rVV10": {"moments_and_shares": "within VASP's atomic spheres", "nearest_atoms_of_the_replaced_atom_Å": {"Te": [2.63, 2.63, 2.64, 2.64]}, "by_charge": {"0": {"no_atom_moved_in_this_functional": true, "nearest_atoms_Å": {"Te": [2.75, 2.76, 2.77, 2.77]}, "guest_off_its_site_Å": 0.04, "largest_move_of_a_host_atom_Å": 0.15, "the_cell's_moment_μB": 0, "highest_filled_orbital": {"eV": -0.06, "percent_on_the_guest": 1}, "lowest_empty_orbital": {"eV": 2.57, "percent_on_the_guest": 1}}}}, "HSE06": {"moments_and_shares": "Hirshfeld's and Voronoi's, in our DFT code", "nearest_atoms_of_the_replaced_atom_Å": {"Te": [2.63, 2.63, 2.64, 2.64]}, "by_charge": {"0": {"no_atom_moved_in_this_functional": true, "nearest_atoms_Å": {"Te": [2.75, 2.76, 2.77, 2.77]}, "guest_off_its_site_Å": 0.04, "largest_move_of_a_host_atom_Å": 0.15, "the_cell's_moment_μB": 0, "highest_filled_orbital": {"eV": -0.1, "percent_on_the_guest": 1}, "lowest_empty_orbital": {"eV": 3.12, "percent_on_the_guest": 1}}}}, "DD-RSH-CAM": {"moments_and_shares": "Hirshfeld's and Voronoi's, in our DFT code", "nearest_atoms_of_the_replaced_atom_Å": {"Te": [2.63, 2.63, 2.64, 2.64]}, "by_charge": {"0": {"no_atom_moved_in_this_functional": true, "nearest_atoms_Å": {"Te": [2.75, 2.76, 2.77, 2.77]}, "guest_off_its_site_Å": 0.04, "largest_move_of_a_host_atom_Å": 0.15, "the_cell's_moment_μB": 0, "highest_filled_orbital": {"eV": -0.1, "percent_on_the_guest": 1}, "lowest_empty_orbital": {"eV": 3.53, "percent_on_the_guest": 1}}}}}, "structure": {"host": {"relaxed_in": "r²SCAN+rVV10", "relaxed_by": "our DFT code", "cell": {"a": 6.081}, "sites": [["Zn", "4a", 0, 0, 0], ["Te", "4c", 0.25, 0.25, 0.25]], "starting_structure": "a measured one from the Crystallography Open Database"}, "defect_in_r²SCAN+rVV10": {"supercell_vectors_Å": [[9.122, 0.0, -9.122], [0.0, 9.122, -9.122], [9.122, 9.122, 0.0]], "the_16_nearest_atoms_from_the_guest_by_charge_Å": {"0": [["Te", 1.6, 1.56, 1.61], ["Te", -1.61, 1.55, -1.61], ["Te", -1.59, -1.64, 1.58], ["Te", 1.58, -1.64, -1.59], ["Zn", 3.05, 3.03, -0.01], ["Zn", -0.02, 3.02, 3.06], ["Zn", 0.0, 3.02, -3.06], ["Zn", -3.07, 3.02, 0.0], ["Zn", 3.05, -0.04, -3.06], ["Zn", -3.06, -0.04, 3.05], ["Zn", 3.06, -0.05, 3.06], ["Zn", -3.07, -0.06, -3.07], ["Zn", 3.05, -3.09, 0.01], ["Zn", 0.0, -3.09, 3.06], ["Zn", -3.06, -3.1, -0.01], ["Zn", -0.01, -3.1, -3.06]]}}}, "notes": {"on all the methods": ["Charges from +2 to −2 were calculated, in a supercell of 54 atoms whose images lie 12.9 Å apart. There, at one mean-value k-point, away from Γ, VASP relaxed 19 defect structures with PBEsol, and then, with r²SCAN+rVV10, the best at each charge that the defect held. A relaxation stops, often at its first step in the second functional, once it is predicted to gain under 4 meV more in the first or 8 meV in the second (16 after its first step), and that gain is counted. One that runs out of steps may have up to 50 meV left. The size correction (after Kumagai and Oba) uses a static permittivity of 10.3. Of the structures in PBEsol, 4 began from random distortions, at a charge of 0. Where PBEsol left other forms near the best there, the lowest few were relaxed in r²SCAN+rVV10 too. That stage found no clearly lower state that is counted.", "At a charge of 0, it has 4 Te at 2.76 Å, where Zn had 4 Te at 2.63 Å.", "An electron that might trap itself beside it wasn't sought.", "Only the nearest neighbours are listed, so longer bonds may be left out.", "Every value leaves out spin–orbit coupling, which in r²SCAN+rVV10 narrows the host's gap by 0.27 eV (15%).", "The host was relaxed with its symmetry kept. On a coarser k-mesh that both codes took, VASP's gap with the supercell's PAW files differs from our DFT code's in HSE06 by −0.140 eV (−6.0%), and in DD-RSH-CAM by −0.109 eV (−3.9%). The conduction-band bottom is set by our DFT code's gap, so depths below it from VASP's cells would change by as much against VASP's own.", "DD-RSH-CAM's share of exact exchange comes from the electronic permittivity in r²SCAN, and wasn't made self-consistent. Fitted to the screening in the random-phase approximation on r²SCAN's bands, its inverse range is 1.19 Å⁻¹.", "The search can still miss a lower structure. In 91 settled defects of a random sample, twelve further random starting structures at each charge that they held lowered the least energy at some Fermi level by over 0.1 eV in 11, in r²SCAN's first supercell. The median of those falls was 0.4 eV (17% of the gap), and the largest 1.9 eV. Counting unstable charges too, 27 of 424 states fell by over 0.1 eV. This record's values include no such further random structures.", "To scale any error here, 0.1 eV is 4.3% of this crystal's gap in HSE06. The tests and other runs of ours that the methods' notes cite mostly used earlier builds of the programs."], "on r²SCAN+rVV10": ["Aligned by the mean electrostatic potential, HSE06's valence-band top lies 0.28 eV below r²SCAN+rVV10's, and its conduction-band bottom 0.21 eV above r²SCAN+rVV10's, whose gap is 1.84 eV with the supercell's settings. Unless it is said below, a deep level stays put while those edges move, so its depth changes by that edge's shift.", "With r²SCAN+rVV10, VASP also relaxed the states that are stable or nearly so in a larger supercell, of 128 atoms whose images lie 17.2 Å apart, and corrected them likewise. That changed their energies by −0.02 eV at 0. The results include those changes, while the structures are the first cell's. Any other charge takes the change of the nearest one that was repeated. Counting from the valence-band top, the first cell alone gave no level in the gap.", "The defect is neutral at every Fermi level, with no level in the gap.", "The chemical potentials rest on energies at 0 K in r²SCAN+rVV10, by our DFT code, of the elements, the host and any competing phases, each relaxed within its symmetry and searched for lower magnetic states in small cells. Those phases were picked from lists of known and predicted crystals by earlier calculations and learned potentials' estimates, so one may have been missed. Unmeasured cells that seem to be only the host with a little of the guest weren't counted.", "The formation energy depends only on the difference between the two chemical potentials, and other pairs may give the same."], "on HSE06": ["Our DFT code then relaxed the perfect cell and one of the defect's structures in HSE06, on the same lattice but without dispersion forces. The perfect cell's atoms hardly moved. The valence-band top is the perfect cell's highest level, moved by HSE06's step from its k-point to the true top, and the gap of 2.3 eV is HSE06's by our DFT code.", "At each structure's end our DFT code searched for a lower electronic state, with the net spin free. The atoms were held in that search, so it can miss a state that is lower only once they have moved. For the states that count it found none more than 0.03 eV lower.", "With r²SCAN+rVV10, VASP also relaxed the states that are stable or nearly so in a larger supercell, of 128 atoms whose images lie 17.2 Å apart, and corrected them likewise. That changed their energies by −0.02 eV at 0. HSE06 wasn't run in that cell, and its energies at those charges are given the same changes. Any other charge takes the change of the nearest one that was repeated.", "The defect is neutral at every Fermi level, with no level found in the gap. No positive state was found to be stable in the gap. No negative state was found to be stable in the gap.", "Counting from the valence-band top, the study from r²SCAN+rVV10's energies, in the same gap, has no level in the gap.", "The defect's own relaxation in HSE06 gained 0.00 eV at 0."], "on DD-RSH-CAM": ["Our DFT code then relaxed the perfect cell and one of the defect's structures in DD-RSH-CAM, on the same lattice but without dispersion forces. The perfect cell's atoms hardly moved. The valence-band top is the perfect cell's highest level, moved by DD-RSH-CAM's step from its k-point to the true top, and the gap of 2.8 eV is DD-RSH-CAM's by our DFT code. DD-RSH-CAM's share of exact exchange falls from 100% at short range to 13% at long range, which is the inverse of the crystal's electronic permittivity, and is half way between at 0.4 Å.", "At each structure's end our DFT code searched for a lower electronic state, with the net spin free. The atoms were held in that search, so it can miss a state that is lower only once they have moved. For the states that count it found none more than 0.03 eV lower.", "With r²SCAN+rVV10, VASP also relaxed the states that are stable or nearly so in a larger supercell, of 128 atoms whose images lie 17.2 Å apart, and corrected them likewise. That changed their energies by −0.02 eV at 0. DD-RSH-CAM wasn't run in that cell, and its energies at those charges are given the same changes. Any other charge takes the change of the nearest one that was repeated.", "The defect is neutral at every Fermi level, with no level found in the gap. No positive state was found to be stable in the gap. No negative state was found to be stable in the gap.", "Counting from the valence-band top, the study from r²SCAN+rVV10's energies, in HSE06's gap of 2.3 eV, has no level in the gap.", "The defect's own relaxation in DD-RSH-CAM gained 0.00 eV at 0."]}, "run_times": ["HSE06 single point, with a search for lower states, in our DFT code (54 atoms): 269 s on 8 vCPUs (AMD EPYC).", "HSE06 relaxation, with a search for lower states, in our DFT code, 2 runs (54 atoms): 138 to 318 s each on 8 vCPUs (AMD EPYC, Intel Xeon).", "HSE06 band edges of the host in our DFT code (2 atoms): 6 s on 16 vCPUs (AMD EPYC).", "DD-RSH-CAM single point, with a search for lower states, in our DFT code (54 atoms): 371 s on 8 vCPUs (AMD EPYC).", "DD-RSH-CAM relaxation, with a search for lower states, in our DFT code, 2 runs (54 atoms): 108 to 281 s each on 8 vCPUs (AMD EPYC).", "DD-RSH-CAM band edges of the host in our DFT code (2 atoms): 7 s on 16 vCPUs (AMD EPYC).", "HSE06 single point of a reference in our DFT code, 2 runs (2 atoms): 15 to 17 s each on 8 vCPUs (AMD EPYC).", "r²SCAN+rVV10 single point, with a search for lower states, in our DFT code, 2 runs (54 atoms): 44 to 57 s each on 8 vCPUs (AMD EPYC, Intel Xeon).", "r²SCAN+rVV10 single point of a reference in our DFT code, 2 runs (2 atoms): 4 s each on 8 vCPUs (AMD EPYC)."]}